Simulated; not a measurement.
{"film": "amorphous Ga–Zn oxide (Ga:Zn = 2:1)", "defect": "one added H", "method": "Plane-wave PAW DFT in VASP 6.6.1, with the potentials In_d, Ga_d_GW, Zn, O and H, at 450 eV, in a periodic amorphous cell of about 72 metal atoms, made self-consistent at the one k-point (¼, ¼, ¼). Each run begins with a rough one in PBEsol, which in a charged cell gives a BRMIX warning, as it starts from neutral atoms. Every run is a single point at a structure that r²SCAN relaxed in our DFT code, in a cell that a learned potential had quenched. A defect's structure is a minimum from a search about one site. It needn't be the lowest there, nor its charge the stable one. The cell has one defect for about 100 O, and a uniform background cancels any charge. Its O are matched to the perfect film's by the least movement, which also names any vacant site, and a distance from the defect is from the nearest of that site and its H. r²SCAN and LAK are meta-GGAs, and HSE06 is a screened hybrid. A shift is a core electron's binding energy, as XPS sees it, less its element's mean in the perfect cell. An initial-state shift has no hole, and is that of the depth of r²SCAN's 1s level, for the metals too. A shift with the hole comes from the cost in total energy of taking an electron from one atom's O 1s, In 3d, Ga 2p or Zn 2p shell and out of the cell, while the valence electrons relax, without spin, and the atoms and the other core electrons are held. That cost less the 1s level's depth is set against its mean over eight O, or two atoms of that metal, drawn at random from the perfect cell, and the difference is added to the initial-state shift. A defect's cell is aligned with the perfect one on the levels of the half of the atoms that lie furthest from the defect. The atoms described are any hydroxyl's O, the nearest metal to any H on metal and, where electrons are trapped, the nearby metal or pair of metals whose spheres gain most s electrons in r²SCAN. Beside an H, those must also match the metals that hold the electrons in our DFT code. If that leaves no O or no metal, the most changed one is added, which is that within 4 Å whose 1s level the defect moves most, up or down. In, Ga and Zn count as bonded to O within 2.65, 2.35 and 2.5 Å, and to H within 2.45, 2.2 and 2.25, and H to O within 1.3.", "film's_making": "The film is modelled by 8 cubic, periodic and stoichiometric cells of 168 atoms, with no surface and no hydrogen of their own. A learned potential cooled each from a melt, at 10 K/ps from 1,900 to 700 K, at no pressure. r²SCAN relaxed the cells to zero pressure, though a cube keeps a shear stress of about 1 GPa, and aged them: it put a vacancy (neutral, and +2) or a proton at each O, or a hydride beside each metal atom, relaxed, undid that and relaxed again, and kept any form that was over 0.04 eV lower with no O–O or metal–metal bond. A wider search can still find lower ones. A sputtered or ALD film isn't made so, and its structure may differ.", "known_errors": "An initial-state shift can have the wrong sign beside a defect: in our first 450 or so defects, r²SCAN's hole added 0.4 to 1.0 eV at a hydroxyl, and took 0.3 to 1.0 eV from a metal with trapped electrons, 0.2 ± 0.1 from a hydride's metal and 0.1 ± 0.2 from an O beside a vacancy. Beside a charged defect that was alone, with no free carriers, the shifts would be roughly 0.2 eV higher for each positive charge and lower for each negative one, which can be 100% of them, and that isn't added. The few drawn atoms leave the zero of the shifts with a hole unsure by about 0.04 eV, or 8% of a shift of 0.5 eV. In five defects' cells, a cutoff of 600 eV or four k-points moved r²SCAN's shifts by at most 0.01 eV, or 2% of their mean size. Between gases, such shifts were within about 5% of those of PySCF with all electrons, though each metal had only two or three gases. No larger cell was tried, and no second code has repeated a film.", "lab_check": "Against hydroxyls' measured O 1s shifts in eight crystalline hydroxides and oxyhydroxides, r²SCAN's were 14% (0.16 eV) off on average, mostly too small, which passes our bar of 25%. LAK's and HSE06's were 12% off. In amorphous InGaZnO₄, ZnGa₂O₄ and ZnAl₂O₄, seven separations of O 1s from a metal's line, less the same in that metal's own oxide, were 92% (0.23 eV) off in r²SCAN, which misses that bar, though the sources themselves scatter by 0.1 to 0.3 eV. The shifts of metal–metal bonds in GaSe and InSe had the right sign and were 33% too small, but are too few for a test. No shift at a vacancy or a hydride was checked.", "series": "XPS shifts: added H atoms in amorphous Ga–Zn oxide (Ga:Zn = 2:1)", "cell": {"name": "cell 3, site 167", "atoms_with_no_defect": "Ga48 Zn24 O96", "side_Å": 12.69, "film's_density_g/cm³": 5.08}, "charge": "−1", "hydrogen_is": "H on metal", "atoms_within_4_Å_of_the_defect_or_described_below,_by_their_numbers_in_this_cell,_xyz_in_Å": "H 168: 0.00 0.00 0.00; Zn 67: 0.29 -0.90 1.32; Ga 1: 0.28 1.71 0.42; O 150: -1.03 1.36 1.72; O 99: 1.08 -0.58 -2.18; O 167: 0.04 2.12 -1.43; O 117: 1.97 -1.66 0.63; O 116: 2.14 1.47 0.57; O 130: -1.25 -2.20 1.33; Ga 43: 2.41 -1.21 -1.11; Zn 69: -2.34 -1.97 -0.43; Zn 71: -2.77 0.56 1.46; Ga 26: 0.91 1.18 -2.83; Zn 61: -0.70 -1.27 -3.01; O 151: 0.96 -0.80 3.20; O 105: -3.49 -0.48 0.05; O 96: -0.24 -3.48 -0.93; O 74: 0.25 3.58 0.94; O 84: -2.32 -1.85 -2.32; O 133: 2.81 1.55 -2.27; Ga 10: -0.47 -3.86 0.82; O 155: -0.53 0.39 -3.93", "about_this_form": ["This form came from a search for H on metal, which usually isn't the lowest at this charge: in r²SCAN a hydroxyl beside a metal–metal bond is often lower."], "atoms": [{"line": "O 1s of atom 74", "is": "the most changed O within 4 Å", "neighbours_(and_how_many_O_each_metal_has)": "Ga at 1.82 Å (4 O), Ga at 1.94 Å (4 O), Zn at 2.02 Å (5 O)", "from_the_defect_Å": 3.71, "in_the_perfect_film": "Ga at 1.85 Å (4 O), Ga at 1.85 Å (4 O), Zn at 1.98 Å (4 O)", "moved_from_there_Å": 0.17, "initial-state_shift_in_r²SCAN_eV": -0.57, "of_which_the_change_from_the_perfect_film_eV": -0.58, "shift_with_the_hole_eV": {"r²SCAN": -0.62, "LAK": -0.62, "HSE06": -0.66}}, {"line": "Zn 2p of atom 67", "is": "the nearest metal to an H on metal", "neighbours": "O at 1.98, 2.00 and 2.01 Å; H at 1.63 Å; nearest metal Ga at 2.77 Å", "from_the_defect_Å": 1.63, "in_the_perfect_film": "O at 1.94, 1.94, 1.99 and 2.03 Å; nearest metal Ga at 2.93 Å", "moved_from_there_Å": 0.14, "initial-state_shift_in_r²SCAN_eV": 0.27, "of_which_the_change_from_the_perfect_film_eV": 0.51, "shift_with_the_hole_eV": {"r²SCAN": -0.11, "LAK": -0.15, "HSE06": -0.13}}], "other_atoms_within_4_Å": {"columns": "the atom (and its neighbours), its distance from the defect in Å, its initial-state shift in r²SCAN, and the change in that from the perfect film, in eV", "rows": ["Ga 1 (4 O and 1 H, was 4 O) 1.79 -0.41 -0.02", "O 150 (GaZn2) 2.42 -0.82 -0.38", "O 99 (Ga2Zn) 2.50 -0.50 -0.13", "O 167 (Ga3) 2.56 0.08 -0.17", "O 117 (Ga2Zn) 2.66 -0.23 -0.10", "O 116 (Ga2Zn, was Ga2) 2.66 -0.32 0.05", "O 130 (GaZn3) 2.86 0.21 0.08", "Ga 43 (4 O) 2.91 -0.10 -0.01", "Zn 69 (4 O) 3.09 -0.58 -0.04", "Zn 71 (4 O) 3.18 -0.37 -0.10", "Ga 26 (5 O) 3.19 -0.33 -0.14", "Zn 61 (4 O) 3.34 -0.38 -0.05", "O 151 (Ga2Zn) 3.44 0.19 0.18", "O 105 (GaZn2) 3.52 -1.06 0.04", "O 96 (Ga2) 3.61 -0.69 0.06", "O 84 (Zn3) 3.77 -1.12 -0.03", "O 133 (Ga2Zn) 3.93 -0.16 -0.17", "Ga 10 (4 O) 3.98 -0.15 0.17", "O 155 (Ga2Zn) 3.99 -0.69 -0.12"]}, "initial-state_shifts_in_r²SCAN_of_the_cell's_96_O": {"mean_change_from_the_perfect_film_of_the_13_within_4_Å_eV": -0.1, "greatest_eV": {"here": 1.0, "at_the_same_sites_in_the_perfect_film": 1.07}, "number_over_+0.8_eV": {"here": 3, "at_the_same_sites_in_the_perfect_film": 4}}, "rough_addition_to_the_shifts_beside_the_defect_if_it_were_alone,_with_no_background_or_free_carriers,_as_a_point_charge_in_the_film's_calculated_static_permittivity_eV": -0.25, "mean_seconds_for_one_hole_on_16_vCPUs,_with_the_last_two_starting_from_r²SCAN's_orbitals": {"the start in PBEsol": 298, "r²SCAN": 360, "LAK": 370, "HSE06": 3398}, "run_times": ["r²SCAN ground state, with core levels and field gradients, in VASP, 2 runs (168 to 169 atoms): 385 to 660 s each on 16 vCPUs (Intel Xeon).", "single points with a core hole in r²SCAN, then LAK, then HSE06, in VASP, 2 runs (169 atoms): 4,294 to 4,564 s each on 16 vCPUs (AMD EPYC).", "LAK ground state, with core levels and field gradients, in VASP (169 atoms): 438 s on 16 vCPUs (Intel Xeon).", "HSE06 ground state, with core levels and field gradients, in VASP (169 atoms): 4,633 s on 16 vCPUs (AMD EPYC)."]}